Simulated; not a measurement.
{"formula": "PdSO3", "space_group": "C2/m", "property": "one free layer's structure and bands, and the energy to peel it off the crystal", "method": {"name": "r²SCAN+rVV10, with HSE06 for the gap that is marked so", "program": "dft", "known_error": "In our tests its exfoliation energies lay within the wide scatter of measurements for three crystals and 35% under the one measurement for a fourth, the gaps of 11 monolayers were on average a fifth narrower than tunnelling spectra give on a substrate (which itself narrows them), and the ionisation energies of three dichalcogenides were within 0.15 eV of the usual values on a substrate, so that with the narrow gaps their affinities came out 0.4 to 0.6 eV too large, while wide-gap BN's ionisation energy was 1.5 eV too small. Those tests were all without HSE06."}, "notes": ["The layer's values leave out spin–orbit coupling.", "The shortest contact between the crystal's layers is O–O.", "The layer was relaxed with about 14 Å of vacuum between its images, keeping its symmetry, and wasn't tested for distortions or unstable vibrations. Its cell is converged to about 0.3% by its stress, with any steps made between relaxations in fixed cells.", "The space group and the ground state are the bulk crystal's, as are the sizes of the errors in the later notes, though their warnings about the method hold for the layer too."], "caution": "Some of these results are doubtful; see the notes after them.", "values": {"exfoliation_energy_meV_per_Å2": 18.1, "exfoliation_energy_meV_per_atom": 40, "layer_band_gap_eV": 0.75, "layer_gap_is_direct": true, "layer_valence_top_at": "Γ", "layer_conduction_bottom_at": "Γ", "layer_band_gap_hse06_eV": 2.29, "layer_ionisation_energy_eV": 5.99, "layer_electron_affinity_eV": 5.24, "layer_magnetic_order": "none", "layer_thickness_between_outermost_nuclei_Å": 4.21, "layer_strain_when_freed_percent": {"least": -0.7, "greatest": 0.1}, "layer_spacing_in_the_crystal_Å": 6.22, "shortest_contact_between_layers_Å": 3.15}, "structure": {"free_layer": {"layer_group_in_its_standard_setting": "c2/m11", "cell": {"a": 4.724, "b": 4.724, "gamma": 95.7}, "columns": ["element", "x", "y", "height_Å"], "atoms": [["Pd", 0.0, 0.5, 0.0], ["Pd", 0.5, 0.0, 0.0], ["S", 0.0007, 0.0007, -2.106], ["S", 0.9993, 0.9993, 2.106], ["O", 0.0532, 0.6976, -1.798], ["O", 0.6976, 0.0532, -1.798], ["O", 0.1765, 0.1765, -0.905], ["O", 0.8235, 0.8235, 0.905], ["O", 0.3024, 0.9467, 1.798], ["O", 0.9467, 0.3024, 1.798]], "relaxed_in": "r²SCAN+rVV10"}, "bulk_crystal": {"cell": {"a": 6.387, "b": 6.996, "c": 6.944, "beta": 116.46}, "sites": [["Pd", "4e", 0.25, 0.25, 0], ["S", "4i", 0.1629, 0, 0.3388], ["O", "4i", 0.1059, 0, 0.854], ["O", "8j", 0.2628, 0.1779, 0.2877]], "relaxed_in": "r²SCAN+rVV10", "starting_structure": "a calculated one from the Alexandria database"}}, "ground_state": {"method": "r²SCAN+rVV10", "program": "dft", "energy_above_hull_meV_per_atom": 129, "magnetic_order": "none"}, "notes_on_the_results": {"notes": ["Where the edges lie is less sure than the gap, since other valleys may come close.", "In HSE06, by the DFT code, at the same positions and without spin–orbit coupling, the layer's gap is 2.29 eV, direct or nearly so. The crystal's gap in HSE06 is 2.28 eV.", "The remaining notes are on the crystal's structure and ground state.", "Another structure of this formula, one from Alexandria in space group P2_1/m, lies 76 meV per atom below the crystal.", "In our tests on compounds of Rh, Ir, Pd, Pt or Au with oxygen or a halogen, so narrow a gap in r²SCAN+rVV10 was typically 45 to 65% narrower than HSE06's, which may itself be too wide."]}, "run_times": {"this_property": ["r²SCAN+rVV10 single point, 3 runs (10 atoms, 294 k-points): 7 to 8 s each on 16 vCPUs (AMD EPYC), summing to 23 s.", "r²SCAN+rVV10 single point, 2 runs (10 atoms, 49 k-points, cell with vacuum): 9 to 10 s each on 4 vCPUs (AMD EPYC).", "r²SCAN+rVV10 relaxation in a fixed cell, 4 runs (10 atoms, 49 k-points, cell with vacuum): from 9 s (5 steps) to 11 s (6 steps) on 16 vCPUs (AMD EPYC), summing to 42 s.", "r²SCAN+rVV10 single point with band energies (10 atoms, 49 k-points, bands at 86 k-points, cell with vacuum): 13 s on 16 vCPUs (AMD EPYC).", "r²SCAN+rVV10 single point with band energies (10 atoms, 49 k-points, bands at 10 k-points, cell with vacuum): 14 s on 4 vCPUs (AMD EPYC).", "HSE06 single point with band energies, 2 runs (10 atoms): 13 s (36 k-points, bands at 2 k-points) and 19 s (128 k-points, bands at 1 k-point) on 16 vCPUs (AMD EPYC).", "Together these used 32 vCPU-minutes."]}}